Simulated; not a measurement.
{"formula": "Gd3Tl5", "space_group": "Cmcm", "property": "Bader charges", "method": {"name": "r²SCAN, with Bader's analysis of the density", "program": "our DFT code", "known_error": "In our tests on over 100 crystals, our DFT code's and VASP's mean charges of an element differed by 0.01 e in the median, and by about 0.3 e at most, in perchlorates, where our DFT code's match a calculation with all the electrons."}, "notes": ["Sites are numbered by element in the order of the structure's list, and are given only where an element's atoms differ by 0.05 e or more.", "A Bader charge is not an oxidation state: in a salt it's usually smaller, and in an alloy it also counts how the atoms share the space.", "Our own script averages the atoms' charges, and gives any maximum of the density on a bond between two like atoms of a non-metal or metalloid to those atoms.", "Electrons between the atoms, as in an electride, count as an atom's unless the density has a maximum there.", "The values leave out spin–orbit coupling.", "The remaining notes are on the crystal's structure and ground state.", "r²SCAN can choose the wrong magnetic order in a metal."], "structure": {"cell": {"a": 10.13, "b": 8.196, "c": 10.483}, "sites": [["Gd", "4c", 0, 0.1181, 0.25], ["Gd", "8e", 0.2937, 0, 0], ["Tl", "4c", 0, 0.5031, 0.25], ["Tl", "8f", 0, 0.1967, 0.5412], ["Tl", "8g", 0.2184, 0.7885, 0.25]], "relaxed_in": "r²SCAN", "starting_structure": "a calculated one from the Open Quantum Materials Database"}, "values": {"mean_charges_e": {"Gd": 1.42, "Tl": -0.85}, "charges_of_unlike_sites_e": {"Tl1": -0.62, "Tl2": -0.91, "Tl3": -0.91}, "mean_basin_volumes_Å3": {"Gd": 20.7, "Tl": 31.1}}, "ground_state": {"method": "r²SCAN", "program": "our DFT code", "energy_above_hull_meV_per_atom": 0, "magnetic_order": "antiferromagnetic"}, "run_times": {"this_property": ["Our DFT code, r²SCAN single point with Bader charges (32 atoms, 108 k-points, spin-polarised): 4.0 min on 16 vCPUs (AMD EPYC)."]}}